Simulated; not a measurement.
{"formula": "Sr2MgAu3Al4", "space_group": "P-4m2", "property": "plasma frequency and Fermi velocity", "method": {"name": "r²SCAN", "program": "The DFT code and BoltzTraP2 26.3.1", "known_error": "In our tests on 28 metals, its plasma frequencies missed the measured ones by 13% in the median and were mostly too high, most of all in the magnets Fe and FeSn, at 1.7 and 2.6 times the measured."}, "notes": ["BoltzTraP2 interpolated the bands from 1536 irreducible k-points. The sums over the Fermi surface are at 300 K, without spin–orbit coupling. The plasma frequency is Drude's, unscreened. All electrons are taken to have one mean free path λ, which isn't calculated. Correlations that make electrons heavier are left out."], "values": {"plasma_frequency_eV": 4.92, "rms_fermi_velocity_1e5_m_per_s": 6.62, "resistivity_times_mean_free_path_1e-16_ohm_m2": 13.7, "lowest_plasma_frequency_eV": 3.56, "highest_plasma_frequency_eV": 5.48, "resistivity_times_mean_free_path_along_best_axis_1e-16_ohm_m2": 11.0, "resistivity_times_mean_free_path_along_worst_axis_1e-16_ohm_m2": 27.7}, "structure": {"cell": {"a": 4.449, "c": 10.998}, "sites": [["Sr", "2g", 0, 0.5, 0.2556], ["Mg", "1a", 0, 0, 0], ["Au", "1b", 0.5, 0.5, 0], ["Au", "2g", 0, 0.5, 0.6239], ["Al", "1c", 0.5, 0.5, 0.5], ["Al", "1d", 0, 0, 0.5], ["Al", "2g", 0, 0.5, 0.8569]], "relaxed_in": "r²SCAN", "starting_structure": "a calculated one from the Alexandria database"}, "ground_state": {"method": "r²SCAN", "program": "dft", "energy_above_hull_meV_per_atom": 47, "magnetic_order": "none"}, "notes_on_the_results": {"notes": ["The plasma frequency is 5.48 eV in the ab plane and 3.56 along c, with a root mean square of 4.92. On their own k-mesh, these sums have 0.46 states per eV and atom at the Fermi level.", "The resistivity times λ is 11.0 × 10⁻¹⁶ Ω m² in the ab plane and 27.7 along c, with a harmonic mean of 13.7."]}, "run_times": {"this_property": ["r²SCAN single point with band energies (10 atoms, 196 k-points, bands at 50 k-points): 19 s on 4 vCPUs (AMD EPYC).", "r²SCAN single point with band energies, 8 runs (10 atoms, 196 k-points): from 10 s (bands at 252 k-points) to 37 s (bands at 1,536 k-points) on 16 vCPUs (AMD EPYC), summing to 2.6 min.", "BoltzTraP2, band interpolation and Boltzmann transport, 5 runs (10 atoms, 7 bands): from 6 s (50 irreducible k-points) to 17 s (1,536 irreducible k-points) on 4 vCPUs (AMD EPYC), summing to 43 s.", "Together these used 46 vCPU-minutes."]}}